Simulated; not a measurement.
{"formula": "ZnGaCrO4", "space_group": "Imma", "property": "Bader charges", "method": {"name": "r²SCAN+U (U = 1 eV on Cr), with Bader's analysis of the density", "program": "our DFT code", "known_error": "In our tests on over 100 crystals, our DFT code's and VASP's mean charges of an element differed by 0.01 e in the median, and by about 0.3 e at most, in perchlorates, where our DFT code's match a calculation with all the electrons."}, "notes": ["A Bader charge is not an oxidation state: in a salt it's usually smaller, and in an alloy it also counts how the atoms share the space.", "Our own script averages the atoms' charges, and gives any maximum of the density on a bond between two like atoms of a non-metal or metalloid to those atoms.", "The remaining notes are on the crystal's structure and ground state.", "In our tests on oxides, the gap in r²SCAN with a U missed measured ones by 0.5 eV on average, and was about as often too wide as too narrow.", "r²SCAN+U can choose the wrong magnetic order, or give one to a crystal that really has none."], "structure": {"cell": {"a": 5.895, "b": 5.868, "c": 8.363}, "sites": [["Zn", "4e", 0, 0.25, 0.6248], ["Ga", "4c", 0.25, 0.25, 0.25], ["Cr", "4a", 0, 0, 0], ["O", "8h", 0, 0.023, 0.2383], ["O", "8i", 0.2288, 0.25, 0.0129]], "relaxed_in": "r²SCAN+U (U = 1 eV on Cr)", "starting_structure": "a calculated one from the Alexandria database"}, "values": {"mean_charges_e": {"Zn": 1.34, "Ga": 1.99, "Cr": 1.86, "O": -1.3}, "mean_basin_volumes_Å3": {"Zn": 10.7, "Ga": 6.9, "Cr": 7.6, "O": 11.8}}, "ground_state": {"method": "r²SCAN+U", "program": "our DFT code", "energy_above_hull_meV_per_atom": 4, "magnetic_order": "antiferromagnetic"}, "run_times": {"this_property": ["Our DFT code, r²SCAN+U single point with Bader charges (28 atoms, 192 k-points, spin-polarised): 2.4 min on 16 vCPUs (Intel Xeon)."]}}